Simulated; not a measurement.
{"formula": "Sr3Mo2O7", "space_group": "Immm", "property": "phonon spectrum", "method": {"name": "harmonic phonons by finite displacements in r²SCAN+U", "program": "The DFT code for the forces and phonopy 4.13 for the interpolation, with our own scripts for the force constants and sums", "known_error": "Our tests against measurement had no spectrum whose electrons changed their state."}, "notes": ["Wavevectors q are in the reciprocal axes of the conventional cell.", "The remaining notes are on the crystal's structure and ground state.", "r²SCAN+U can choose the wrong magnetic order, or give one to a crystal that really has none.", "With a U, an order of the d orbitals can distort a crystal far more than it really does."], "caution": "Some of these results are doubtful; see the notes after them.", "values": {"has_imaginary_modes": null, "highest_frequency_cm-1": null, "mean_frequency_cm-1": null, "zero_point_energy_meV_per_atom": null, "vibrational_entropy_J_per_K_mol_atoms": null, "isochoric_heat_capacity_J_per_K_mol_atoms": null}, "structure": {"cell": {"a": 3.899, "b": 4.048, "c": 20.863}, "sites": [["Sr", "2a", 0, 0, 0], ["Sr", "4i", 0, 0, 0.1868], ["Mo", "4i", 0, 0, 0.4016], ["O", "2c", 0.5, 0.5, 0], ["O", "4i", 0, 0, 0.3028], ["O", "4j", 0.5, 0, 0.0974], ["O", "4j", 0.5, 0, 0.4024]], "relaxed_in": "r²SCAN+U (U = 2.7 eV on Mo)", "starting_structure": "a calculated one from the Materials Project"}, "ground_state": {"method": "r²SCAN+U", "program": "dft", "energy_above_hull_meV_per_atom": 19, "magnetic_order": "antiferromagnetic", "kind_of_order_is_decided_in_this_method": false}, "notes_on_the_results": {"notes": ["Those differ slightly, which adds to the error of any difference between the runs, and can by itself fail a check.", "The spectrum isn't settled, since shifts of the atoms by about 0.003 Å changed the energy or the moments by more than harmonic forces allow.", "So the following numbers, which the forces give all the same, don't count as values. They may be far off, and show neither that the crystal is stable nor that it would distort. They were found by frozen waves at 14 distinct wavevectors, interpolated by phonopy from a superlattice that is at least 11 Å across. Its magnetic state has less symmetry than its space group, as has any distortion that comes with it, which can split modes, and where it makes two kinds of one named point, the softer is listed. The lowest mode is 1971i cm⁻¹ at q = (1/2, 1/2, 1/2).", "At Γ the optical modes are at 74, 81, 83, 88, 111, 117, 122, 123, 129, 172, 177, 184, 197, 201, 234, 242, 261, 264, 304, 316, 323, 327, 373, 375, 392, 452, 472, 581, 595, 596, 600, 662 and 666 cm⁻¹. The whole spectrum's top is 1472 cm⁻¹.", "On the zone's boundary, where a wave doubles the cell, the lowest mode at each point is 1071i cm⁻¹ at q = (1/2, 1/2, 0), 352i cm⁻¹ at q = (1/2, 0, 1/2), 14i cm⁻¹ at q = (0, 1/2, 1/2) and 46 cm⁻¹ at q = (0, 0, 1).", "With every imaginary mode, which is 6.6% of all, taken as a real one of the same size, the sums over the zone give a mean frequency of 298 cm⁻¹, a zero-point energy of 55.4 meV per atom, and at 298 K an entropy of 24.8 and a heat capacity of 20.5 J/(K·mol of atoms).", "The remaining notes are on the crystal's structure and ground state.", "The crystal's relaxation began in space group I4/mmm with 12 atoms in the primitive cell, and didn't keep that symmetry.", "Another structure of this formula, one built by analogy in space group P1, lies 18 meV per atom below the crystal.", "The magnetic order is in doubt, since the runs that ranked the orders may have filled the orbitals differently.", "The crystal comes out as a metal with its U, which suits insulators: a U favours moments, and an order of charges or orbitals that would open a gap can be missed."]}, "run_times": {"this_property": ["r²SCAN+U single point, 160 runs (spin-polarised): from 30 s (24 atoms, 240 k-points) to 12 min (96 atoms, 60 k-points) on 16 vCPUs, summing to 11 h.", "r²SCAN+U single point, 5 runs (96 atoms, 60 k-points, spin-polarised): 3.1 to 4.4 min each on 32 vCPUs, summing to 20 min.", "r²SCAN+U single point, 31 runs (48 atoms, 120 k-points, spin-polarised): 12 to 30 min each on 16 vCPUs, summing to 9.9 h.", "r²SCAN+U single point, 27 runs (spin-polarised): from 4.7 min (48 atoms, 120 k-points) to 70 min (96 atoms, 60 k-points) on 32 vCPUs, summing to 15 h.", "r²SCAN+U single point, with its SCF unconverged, 8 runs (96 atoms, 60 k-points, spin-polarised): 43 to 92 min each on 32 vCPUs (AMD EPYC), summing to 8.0 h.", "phonopy, phonon spectrum and thermal properties from given force constants (12 atoms): 2 s on 4 vCPUs (AMD EPYC).", "Together these used 1088 vCPU-hours."]}}